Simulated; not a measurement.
{"formula": "BaPuO2N", "space_group": "P4/mmm", "property": "electric field gradients and quadrupole couplings", "method": {"name": "r²SCAN", "program": "dft", "known_error": "In our tests on 74 crystals, none a known magnet or with a U, 83 quadrupole couplings lay typically 10% from the measured ones, but small ones can be far off, and in four salts with nearly degenerate d orbitals Fe's Mössbauer splittings were mostly 1.6 to 3 times too large."}, "notes": ["The gradients are for atoms at rest. Vzz is the tensor's principal value of largest size. A coupling is the size of eQVzz/h, for the isotope's tabulated quadrupole moment Q (Stone, IAEA, INDC(NDS)-0833, 2021).", "Spin–orbit coupling is left out, which can move the gradients at and beside Pu. In our tests it moved some heavy elements' by next to nothing, and Bi's in Bi₂Se₃ by over half.", "The remaining notes are on the crystal's structure and ground state.", "A partly filled 5f shell has several states in r²SCAN, and a calculation can end in one that is up to 0.1 eV per atom above the lowest, with another gap and another ranking of the magnetic orders.", "r²SCAN puts the filled 5f levels of plutonium too high and the empty ones too low, so the real gap may be much wider than r²SCAN's, as it was by 1.5 to 2 eV in our tests of three dioxides.", "The ground state's two gaps alone don't show whether spin–orbit coupling has inverted the bands.", "With spin–orbit coupling a gap in r²SCAN is usually too narrow, unless the bands are inverted, so it needn't be nearer the real one than the gap without.", "r²SCAN can choose the wrong magnetic order, or give one to a crystal that really has none."], "caution": "Some of these results are doubtful; see the notes after them.", "structure": {"cell": {"a": 4.426, "c": 4.173}, "sites": [["Ba", "1a", 0, 0, 0], ["Pu", "1d", 0.5, 0.5, 0.5], ["O", "2e", 0, 0.5, 0.5], ["N", "1c", 0.5, 0.5, 0]], "relaxed_in": "r²SCAN", "starting_structure": "a calculated one from the Alexandria database"}, "values": {"sites": {"Ba": {"Vzz_1e21_V_per_m2": 3.99, "asymmetry": 0.22, "isotope": "137Ba", "quadrupole_coupling_size_MHz": 22.8, "highest_NQR_line_MHz": 11.5}, "Pu": {"Vzz_1e21_V_per_m2": null}, "O": {"Vzz_1e21_V_per_m2": -2.26, "asymmetry": 0.94, "isotope": "17O", "quadrupole_coupling_size_MHz": 1.4, "highest_NQR_line_MHz": 0.374}, "N": {"Vzz_1e21_V_per_m2": 2.4, "asymmetry": 0.09, "Vzz_axis": "along c (towards a neighbouring Pu)", "isotope": "14N", "quadrupole_coupling_size_MHz": 1.18, "highest_NQR_line_MHz": 0.914}}}, "ground_state": {"method": "r²SCAN", "program": "dft", "energy_above_hull_meV_per_atom": 51, "magnetic_order": "ferrimagnetic"}, "notes_on_the_results": {"notes": ["In 10²¹ V/m², Vzz comes out as +53.0 (asymmetry 0.23) at Pu. That isn't given as a value, since the f shell may be partly filled, and this calculation can't be relied on for which of its orbitals are filled.", "By Löwdin's projections, N's p orbital along the axis of Vzz holds 1.17 electrons, and the two across it 1.35 each on average. These counts move charge from anions to cations, so they compare only between sites with like neighbours, and to about 0.03 electron. In our tests an imbalance of under 0.2 electron followed the gradient poorly.", "The gradients are those of the magnetic state, whose order, uneven filling of the orbitals or slight distortion can give a site a gradient or an asymmetry that the structure's symmetry forbids. Where it makes a site's atoms differ, the largest is given. Vzz runs from +35.8 to +53.0 at Pu and from −2.26 to +1.15 at O. An NQR line leaves out the hyperfine field of that order, which would split it.", "Where the asymmetry is near 1, Vzz's sign and axis say little.", "The remaining notes are on the crystal's structure and ground state.", "The ground state's moments on plutonium are the spins alone, without the orbital moments that spin–orbit coupling brings. The real moments on plutonium, and their order, may be quite different, or they may vanish.", "In its magnetic order, a distortion strains the crystal by up to 0.4% and shifts atoms by up to 0.06 Å, which is averaged out in the structure that is given."]}, "run_times": {"this_property": ["r²SCAN single point with electric field gradients (10 atoms, 216 k-points, spin-polarised): 2.1 min on 4 vCPUs (Intel Xeon).", "r²SCAN single point (10 atoms, 216 k-points, spin-polarised): 81 s on 4 vCPUs (Intel Xeon).", "Together these used 14 vCPU-minutes."]}}